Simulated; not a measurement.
{"formula": "Cu2AsSe2S", "space_group": "Cmc2_1", "property": "Bader charges", "method": {"name": "r²SCAN, with Bader's analysis of the density", "program": "our DFT code", "known_error": "In our tests on over 100 crystals, our DFT code's and VASP's mean charges of an element differed by 0.01 e in the median, and by about 0.3 e at most, in perchlorates, where our DFT code's match a calculation with all the electrons."}, "notes": ["A Bader charge is not an oxidation state: in a salt it's usually smaller, and in an alloy it also counts how the atoms share the space.", "Our own script averages the atoms' charges, and gives any maximum of the density on a bond between two like atoms of a non-metal or metalloid to those atoms.", "Electrons between the atoms, as in an electride, count as an atom's unless the density has a maximum there."], "values": {"mean_charges_e": {"Cu": 0.5, "As": 0.65, "Se": -0.49, "S": -0.69}, "mean_basin_volumes_Å3": {"Cu": 14.6, "As": 23.4, "Se": 27.0, "S": 25.4}}, "structure": {"cell": {"a": 11.201, "b": 7.502, "c": 6.293}, "sites": [["Cu", "8b", 0.1687, 0.1563, 0], ["As", "4a", 0, 0.31, 0.4935], ["Se", "8b", 0.1751, 0.148, 0.6234], ["S", "4a", 0, 0.2574, 0.1452]], "relaxed_in": "r²SCAN", "starting_structure": "a calculated one from the Alexandria database"}, "ground_state": {"method": "r²SCAN", "program": "our DFT code", "energy_above_hull_meV_per_atom": 51, "magnetic_order": "none"}, "run_times": {"this_property": ["Our DFT code, r²SCAN single point with Bader charges (12 atoms, 360 k-points): 22 s on 16 vCPUs (AMD EPYC)."]}}